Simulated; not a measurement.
{"formula": "Zr3CuO", "space_group": "Cmcm", "property": "dilute substitutional solute", "of": {"solute": "Fe"}, "method": {"name": "r²SCAN supercell, relaxed in a fixed cell and corrected for its strain", "program": "our DFT code", "known_error": "In pure non-magnetic metals, plain r²SCAN missed 22 measured heats of solution by 0.13 eV on average and up to 0.5, 32 changes of volume by 0.6 Å³ and up to 3.8, with transition metals' the worst, and 18 bindings with a vacancy by 0.07 eV and up to 0.2, and all three heats at saturation were 0.3 to 0.7 eV too high; no compound was checked."}, "notes": ["One atom of Fe took the place of one of Cu or Zr or O in a supercell of 60 atoms that repeats every 10.1 Å, and the atoms were relaxed in the fixed cell. Each of four unlike sites was calculated.", "An element's sites are numbered in the order in which the structure lists them.", "The remaining notes are on the crystal's structure and ground state.", "r²SCAN binds monovalent Cu in oxides too weakly against divalent Cu and the metal, by about 0.1 eV for each Cu atom in our test against measurement. So it makes Cu₂O unstable against CuO and Cu, though the real one is stable."], "values": {"replaces": "Cu", "heat_of_solution_from_its_element_eV": -0.1, "chemical_potential_of_the_replaced_atom_for_that_heat_from_its_element_eV": -0.34, "heat_of_solution_at_saturation_eV": 0.13, "change_of_volume_Å3_per_solute_atom": -1.1, "solute_moment_μB": 2.0}, "structure": {"cell": {"a": 3.366, "b": 11.081, "c": 8.811}, "sites": [["Zr", "4c", 0, 0.059, 0.25], ["Zr", "8f", 0, 0.3686, 0.054], ["Cu", "4c", 0, 0.751, 0.25], ["O", "4a", 0, 0, 0]], "relaxed_in": "r²SCAN", "starting_structure": "a calculated one from the Alexandria database"}, "ground_state": {"method": "r²SCAN", "program": "our DFT code", "energy_above_hull_meV_per_atom": 8, "magnetic_order": "none"}, "repeats": [{"of": "a solute", "report": ["Fe as a solute, by VASP in r²SCAN, with the atoms where our DFT code left them, and our DFT code's values in brackets: its heat of solution is −0.11 eV (−0.10), its heat at saturation is 0.13 eV (0.13) and it changes the volume by −1.2 Å³ (−1.1).", "Only the sites that gave those values were repeated. The repeat keeps the first calculation's atoms and supercell, so it doesn't show whether a lower form was missed, or test the supercell's size. It takes the first calculation's corrections for finer k-points and for the cell's swelling, its bulk modulus, and its chemical potentials as counted from the elements."], "run_times": {"this_calculation": ["Our DFT code, r²SCAN single point (10 atoms, 96 k-points): 7 s on 4 vCPUs (Intel Xeon 6975P-C)."]}}], "notes_on_the_results": {"notes": ["Its heat of solution on Cu is −0.10 eV, counted from ferromagnetic bcc Fe (space group Im-3m), so dissolving it gives off heat. That is for the growth of the host that favours the solute most, with a chemical potential, counted from the element at 0 K, of −0.34 eV for Cu, in equilibrium with solid Zr₂O from OQMD, solid Zr₄Cu₂O (structure by analogy) and solid Zr₃O from the Materials Project. The heat would be 1.74 eV on Zr2, 1.77 eV on O and 1.89 eV on Zr1, in the growth that favours each. So those differences needn't be site preferences. The Fe prefers the site of Cu to that of Zr2 by 1.86 eV where the host is grown poorest in Cu or O, and the site of Cu to that of Zr2 by 1.83 eV where it is poorest in Zr. At saturation the heat on Cu is 0.13 eV, with chemical potentials, counted from the elements at 0 K, of −0.24 eV for Fe and −0.34 eV for Cu, in equilibrium with solid Zr₄Cu₂O (structure by analogy), solid ZrFe₂ from the Materials Project and solid Zr₃O from the Materials Project. That heat depends on how stable solid Zr₄Cu₂O really is, for which only a predicted structure was used. The higher the heat at saturation, the less dissolves. r²SCAN puts the magnetic metal Fe too low in energy beside many of its compounds, so a heat that is counted from it may be some tenths of an eV too high, above all where the solute loses its moment.", "With the Fe on Cu, relaxing moves the nearest atoms: 8 Zr by 0.04 Å inwards on average. The Fe stays on the site, and as nearest neighbours has 8 Zr at 2.65 to 2.96 Å. By the cell's stress and the host's bulk modulus, each atom of Fe would shrink the crystal by 1.1 Å³, or 7% of a mean atom's volume. The Fe has a moment of 2.04 μB. A real solute's may fluctuate or be screened, which this calculation can't show, and its size and heat depend on it. The cell has a net moment of 0.86 μB, along the solute's.", "On Zr2 the Fe would change the volume by −6.3 Å³, has a moment of 3.11 μB, and has 2 O at 2.54 Å, 3 Cu at 2.56 to 2.77 Å and 2 Zr at 2.93 Å. On O it would change the volume by +13.2 Å³, has next to no moment, and has 6 Zr at 2.41 to 2.44 Å. On Zr1 it would change the volume by −5.2 Å³, has a moment of 3.17 μB, and has 2 O at 2.42 Å and 2 Cu at 2.56 Å.", "No site between the atoms was calculated. Each cell was relaxed again after the Fe had been pushed 0.3 Å off its place, so that no symmetry could hold it. That gained no more than 0.02 eV. A lower form may still have been missed. Zero-point motion and the entropy of vibrations are left out."]}, "run_times": {"this_property": ["Our DFT code, r²SCAN single point (10 atoms, 864 k-points): 52 s on 4 vCPUs (Intel Xeon Platinum 8259CL).", "Our DFT code, r²SCAN single point, 10 runs: from 13 s (10 atoms, 864 k-points) to 14 min (60 atoms, 144 k-points, spin-polarised) on 16 vCPUs, summing to 43 min.", "Our DFT code, r²SCAN relaxation in a fixed cell, 17 runs (60 atoms, 16 k-points): from 20 s (4 steps) to 4.1 min (spin-polarised, 6 steps) on 16 vCPUs, summing to 32 min.", "Its runs, timed or not, include those on the perfect crystal, but not any shared ones behind its elements' energies and its competing phases."]}}